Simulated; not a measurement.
{"formula": "Ca7Ge2NbN9", "space_group": "P2_1/m", "property": "vacancy", "of": {"defect": "N vacancy", "site": ["N", "2e", 0.2301, 0.25, 0.7361], "charge": 0}, "method": {"name": "r²SCAN supercell, relaxed in a fixed cell", "program": "dft", "known_error": "In 25 pure metals the vacancy's energy was 0.3 eV from the measured one on average and up to 1.1 eV off, and five vacancies other than O's in compounds with a gap were 0.2 to 1.1 eV too low; no alloy or metallic compound was checked, and of magnetic compounds only two oxides, whose O vacancies were 0.3 and 0.9 eV too high."}, "notes": ["It is in a supercell of 76 atoms that repeats every 10.6 Å.", "In the compound the chemical potential of N is at most its element's, and wherever it is lower, the vacancy costs less by as much.", "Only the neutral defect was calculated, though in a crystal with a gap a charged one may cost less.", "An element's sites are numbered in the order in which the structure lists them.", "The remaining notes are on the crystal's structure and ground state.", "The gap in r²SCAN is typically 20 to 30% too narrow, by our tests."], "values": {"formation_energy_with_its_atom_put_in_its_element_eV": 2.04, "the_same_with_no_atom_moved_eV": 3.04, "element_as": "N₂ molecules", "change_of_net_moment_muB": 1.0}, "structure": {"cell": {"a": 6.064, "b": 10.076, "c": 9.06, "beta": 92.86}, "sites": [["Ca", "2e", 0.0869, 0.25, 0.2006], ["Ca", "4f", 0.0687, 0.5767, 0.1701], ["Ca", "4f", 0.2482, 0.0769, 0.5063], ["Ca", "4f", 0.4288, 0.5602, 0.835], ["Ge", "2e", 0.3202, 0.25, 0.945], ["Ge", "2e", 0.5445, 0.25, 0.7211], ["Nb", "2e", 0.7219, 0.25, 0.4355], ["N", "2e", 0.2301, 0.25, 0.7361], ["N", "2e", 0.4444, 0.25, 0.3316], ["N", "2e", 0.6371, 0.25, 0.9274], ["N", "4f", 0.117, 0.6011, 0.6575], ["N", "4f", 0.2275, 0.0926, 0.0246], ["N", "4f", 0.36, 0.6042, 0.3747]], "relaxed_in": "r²SCAN", "starting_structure": "a guess, made by putting other elements into another crystal's structure, and relaxing or resizing it with learned potentials"}, "ground_state": {"method": "r²SCAN", "program": "dft", "energy_above_hull_meV_per_atom": 0, "magnetic_order": "none"}, "notes_on_the_results": {"notes": ["Of the sites that DFT relaxed, the cheapest is N1.", "Relaxing moves the nearest atoms: 2 Ge by between 0.45 Å inwards and 0.29 Å outwards. The distances that shorten by 0.4 Å or more, to under 3.6 Å, are 1 Ca–N from 3.59 to 2.53 Å, 3 N–N from 3.95 to 3.54 Å and 2 N–N from 4.25 to 3.54 Å. One further N atom moves by 0.8 Å.", "The crystal's gap in r²SCAN is 2.63 eV, and the vacancy leaves 1.0 electrons in it, about 1.0 eV above the valence band, and 1.0 empty states in it, about 1.8 eV above the valence band.", "A learned potential (PET-OMat) gave DFT its first guesses, and found no other low minimum by pushing the atoms around this vacancy. Also relaxed: N3, 0.30 eV higher (its largest move is Ca's 0.19 Å and its highest filled level lies about 1.8 eV above the valence band); N6, 0.47 eV higher (its largest move is Ge's 0.34 Å and its highest filled level lies about 2.2 eV above the valence band); N1 from the undistorted crystal, 0.63 eV higher (its largest move is Ca's 0.19 Å and its highest filled level lies about 1.8 eV above the valence band); N5, 1.19 eV higher. Further sites were relaxed only with that potential, which puts N2 and N4 higher, though it can misrank them."]}, "run_times": {"this_property": ["The learned potential PET-OMat, relaxations of a supercell with a vacancy (75 atoms, 6 defect positions): 70 s on 16 vCPUs (AMD EPYC).", "r²SCAN relaxation in a fixed cell, 13 runs (9 k-points): from 37 s (75 atoms, 8 steps) to 2.4 min (75 atoms, spin-polarised, 5 steps) on 16 vCPUs, summing to 16 min.", "r²SCAN single point, 19 runs: from 12 s (38 atoms, 32 k-points) to 90 s (75 atoms, 9 k-points, spin-polarised) on 16 vCPUs, summing to 15 min.", "r²SCAN single point (38 atoms, 18 k-points): 19 s on 4 vCPUs (AMD EPYC).", "Together these used 8.5 vCPU-hours.", "Its runs, timed or not, include those on the perfect crystal, but not any shared ones behind its element's energy."]}}